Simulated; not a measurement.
{"formula": "GdNiGe", "space_group": "Pnma", "property": "relaxed structure and formation energy", "method": {"name": "r²SCAN", "program": "dft", "known_error": "On alloys and other crystals with few anions or none in our tests, it missed measured formation enthalpies by 0.05 eV per atom and volumes by 1.5% on average. Its competing phases and elements may have used one too. Put on one zero, their energies agreed within 0.13 meV per atom in nine of ten, but about one magnetic run in fifty ended in another state."}, "notes": ["A learned potential took the relaxation's first steps, and DFT finished it. No distortion of lower symmetry was looked for, except any that an order of spins or orbitals brings, so the crystal may be unstable against one.", "The hull is built from a list of measured and predicted phases of these elements, in the same method. Most of those were relaxed by a learned potential and then loosely by DFT, which in a few left the potential's cell as it was.", "In our tests the cohesive energies of 22 transition metals missed by 0.4 eV per atom on average, and a compound carries its elements' errors in proportion.", "The states at the Fermi level are averaged over about 0.1 eV.", "The formation energy is relative to ferromagnetic hcp Gd, ferromagnetic fcc Ni and diamond Ge.", "r²SCAN can choose the wrong magnetic order in a metal."], "caution": "Some of these results are doubtful; see the notes after them.", "structure": {"cell": {"a": 7.025, "b": 4.244, "c": 7.247}, "sites": [["Gd", "4c", 0.0097, 0.25, 0.206], ["Ni", "4c", 0.3088, 0.25, 0.9178], ["Ge", "4c", 0.1954, 0.25, 0.5886]], "relaxed_in": "r²SCAN", "before_relaxation": {"source": "a calculated one from the Open Quantum Materials Database", "space_group": "Pnma", "cell": {"a": 7.035, "b": 4.284, "c": 7.287}, "sites": [["Gd", "4c", 0.0123, 0.25, 0.2046], ["Ni", "4c", 0.3122, 0.25, 0.919], ["Ge", "4c", 0.1939, 0.25, 0.5895]]}}, "values": {"formation_energy_eV_per_atom": -0.764, "energy_above_hull_meV_per_atom": 0, "cohesive_energy_eV_per_atom": 4.95, "band_gap_eV": 0.0, "states_at_fermi_level_per_eV_per_atom": 0.64, "unenhanced_sommerfeld_coefficient_mJ_per_K2_per_mol_of_atoms": 1.5, "density_g_per_cm3": 8.87, "volume_Å3_per_atom": 18.0, "magnetic_order": "antiferromagnetic", "kind_of_order_is_decided_in_this_method": true, "net_moment_μB_per_formula_unit": 0.0, "dimensions_of_bonding": 3, "is_polar": false, "nearest_neighbours_Å": {"Ni–Ge": 2.46, "Gd–Ni": 2.91}, "neighbours": {"Gd": "6 Ni at 2.91 to 3.21 Å, 6 Ge at 2.97 to 3.09 Å and 4 Gd (2 at 3.57 and 2 at 3.67 Å)", "Ni": "4 Ge (2 at 2.46, 1 at 2.52 and 1 at 2.72 Å) and 6 Gd at 2.91 to 3.21 Å", "Ge": "4 Ni (2 at 2.46, 1 at 2.52 and 1 at 2.72 Å) and 6 Gd at 2.97 to 3.09 Å"}, "shortest_distances_of_other_pairs_Å": {"Ni–Ni": 3.62, "Ge–Ge": 3.7}, "lowest_mixture_of_other_formulas": [{"formula": "Gd3Ni2Ge3", "space_group": "Cmcm", "share_of_atoms": 0.8, "formation_energy_eV_per_atom": -0.811, "structure_is_by_analogy": true}, {"formula": "GdNi4Ge", "space_group": "Cmmm", "share_of_atoms": 0.2, "formation_energy_eV_per_atom": -0.455, "structure_is_by_analogy": true}], "energy_above_that_mixture_meV_per_atom": -24}, "notes_on_the_results": {"notes": ["Learned potentials relaxed some other structures of this formula and put them higher, and DFT didn't calculate them, so one may still be lower. The nearest is in space group P6_3/mmc, and is estimated to lie about 20 meV per atom higher.", "The relaxed crystal is itself among the listed phases, one built by analogy with a form of TbNiGe."]}, "run_times": {"relaxation_and_ground_state": ["r²SCAN single point (12 atoms, 48 k-points, spin-polarised): 24 s on 4 vCPUs (AMD EPYC).", "r²SCAN single point, 21 runs (spin-polarised): from 13 s (12 atoms, 224 k-points, light settings) to 58 s (12 atoms, 432 k-points) on 16 vCPUs, summing to 11 min.", "r²SCAN relaxation, 2 runs (spin-polarised): 24 s (12 atoms, 180 k-points, 5 steps) and 80 s (24 atoms, 216 k-points, 4 steps) on 16 vCPUs (AMD EPYC).", "r²SCAN single point with band energies (24 atoms, 216 k-points, bands at 184 k-points, spin-polarised): 2.6 min on 16 vCPUs (AMD EPYC).", "Together these used 4.0 vCPU-hours."]}}